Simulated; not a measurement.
{"step": "Ru(C2H5)(Cp)* → Ru(Cp)* + C2H5*", "abbreviations": {"Cp": "cyclopentadienyl, C5H5"}, "face": "Ru(0001)", "about": "Part of a network of reactions for the thermal atomic layer deposition of Ru on itself. The slab was cut from the crystal at rev-vdW-DF2's lattice (a = 2.711, c = 4.276 Å), and is 6.4 Å thick, with its lowest 50% of atoms held. In rev-vdW-DF2's tests of this slab with Cl, CO and an adatom, a finer k-mesh than the energies' moved an energy of adsorption by up to 0.01 eV (0.5%), a wider cell (where the site was the same) by 0.01 eV (0.6%), and more held layers by 0.07 eV (3.3%), where the percentages are of those energies' mean size.", "method": "Plane-wave PAW DFT in our DFT code. rev-vdW-DF2 made the structures and vibrations, from starts that learned potentials proposed, and r²SCAN+rVV10, optB88-vdW and RPBE are single points on those structures. optB88-vdW is close kin to rev-vdW-DF2, so their agreement shows little, and RPBE has no dispersion, so it binds large fragments too weakly. A star marks what is adsorbed. Each fragment is alone in its cell on a clean face, where a film that grows is crowded and rough. Energies are electronic, with no zero-point energy unless they say so. The slab is Ru64, with its lowest 32 atoms held, in a cell of 1.02 nm² by 25 Å, with a dipole correction. Its k-mesh is 2×2 shifted for structures and 3×3 shifted for energies, which are extrapolated from a Gaussian smearing of 0.2 eV. Each energy had a search for lower electronic states. rev-vdW-DF2's also tested for a magnet, and the other methods have spin only where it found one. Wavenumbers are with the slab held still, so by the reduced mass the stretch of a bond to one of its atoms is too low, by up to about half where that atom is much the lighter. Reactants and products are each at their lowest found, and apart, from runs that aren't among those timed here. Atoms count as bonded within 1.22 times the sum of their covalent radii plus 0.1 Å, and hollows of different stacking aren't told apart.", "search": "The learned potential PET-MAD began 18 scans and 40 guesses with the bonds half made, and refined the lowest, which it also tried at 24 other places. Another learned potential climbed from 32 copies of the lowest tops. A second search began from a low pose of Ru(C2H5)(Cp)* that DFT had relaxed, and DFT also tried pulling that apart. DFT tried 2 of the lowest paths, and a lower one may exist. Moves between sites and conformers are taken to be faster than the step. One calculator jumped between all these structures, which is the likely cause of any warning on its trajectory's energy.", "known_errors": ["Against 15 barriers of small molecules on Ru, Rh, Ir and NiAl, derived from measurements (three are those of functionals that match molecular beams, one of them RPBE), the mean absolute error was 0.41 eV (46% of the mean size) in rev-vdW-DF2, 0.50 (55%) in r²SCAN+rVV10, 0.35 (39%) in optB88-vdW and 0.16 (18%) in RPBE. On average rev-vdW-DF2 put the 7 from the gas 0.56 eV (77%) too low, the 5 splittings on the surface 0.29 eV (31%) too low and the 3 recombinations 0.28 eV (22%) too high. In rev-vdW-DF2, 29 differences between them of over 0.2 eV (0.87 on average) were 58% off, and 86% had the right sign. So rev-vdW-DF2 missed our pass mark (0.2 eV and 25%, with differences under 50% off and 85% right in sign). RPBE met it. Trends between faces are barely tested. No measured case had a halogen, a precursor or a large ligand, or was on Mo or a silicide.", "In all 26 whole reactions that were checked against tabulated enthalpies (of metal halides, carbonyls and RuO₄), all four methods put the way from the gaseous precursor to the film too far uphill, by a mean 1.6 to 1.9 eV a molecule (47% to 57% of the mean size). Their spread doesn't show this error, and how it's shared among the steps is unknown.", "A random 162 steps were searched again on PET-MAD alone, about three times as hard and from another seed. In rev-vdW-DF2 its top was over 0.1 eV lower (about 14% of a typical barrier) in 24, and that much higher in 11. Only 10 of the lower ones were converged saddles that lead to the products, and those were at most 0.5 eV lower.", "As a test of the program alone, VASP made r²SCAN+rVV10 single points on the same structures for 1099 steps of smaller fragments without spin. Its barriers differed from our DFT code's by a mean 0.004 eV (0.6% of their mean size), and by at most 0.03."], "outcome": "On the lowest proposed path DFT found no saddle, and its start relaxed straight to the products. The top is no stationary point: DFT relaxed it with its reacting coordinates held where PET-MAD's path was highest, and with springs on any other bond within the adsorbate that was about to part.", "top_above_the_reactants_eV": {"rev-vdW-DF2": 0.46, "r²SCAN+rVV10": 0.46, "optB88-vdW": 0.44, "RPBE": 0.3, "range": "0.16 eV, 39% of their mean size (0.02 eV without RPBE)"}, "reaction_energy_eV": {"rev-vdW-DF2": -0.29, "r²SCAN+rVV10": -0.32, "optB88-vdW": -0.32, "RPBE": -0.66, "range": "0.37 eV, 93% of their mean size (0.03 eV without RPBE)", "signs": "agree"}, "rates": {"about": "By transition-state theory, at kT/h over the highest in free energy of the top and the two sides, with no tunnelling, diffusion or count of equivalent paths. Where two fragments meet, a constant is per site, and is to be multiplied by both coverages. The adsorbate's atoms vibrate harmonically on a rigid slab, with imaginary modes and those under 50 cm⁻¹ raised to that, which understates the entropy of what is loosely bound.", "°C": [200, 300, 400], "forward": {"rev-vdW-DF2_zero_point_change_to_the_top_eV": 0.0, "rev-vdW-DF2_prefactor_over_the_top_at_300_°C_per_s": "3.8e+12", "log10_rate_constant_per_s": {"rev-vdW-DF2": [7.7, 8.5, 9.1], "r²SCAN+rVV10": [7.7, 8.5, 9.1], "optB88-vdW": [7.9, 8.7, 9.3], "RPBE": [9.4, 9.9, 10.3], "range": [1.7, 1.4, 1.2], "range_without_RPBE": [0.2, 0.2, 0.2]}}, "backward": {"rev-vdW-DF2_zero_point_change_to_the_top_eV": -0.04, "rev-vdW-DF2_prefactor_over_the_top_at_300_°C_per_s": "8.3e+11", "log10_rate_constant_per_s": {"rev-vdW-DF2": [4.3, 5.6, 6.6], "r²SCAN+rVV10": [4.0, 5.4, 6.4], "optB88-vdW": [4.3, 5.6, 6.5], "RPBE": [2.1, 3.8, 5.0], "range": [2.2, 1.8, 1.6], "range_without_RPBE": [0.3, 0.2, 0.2]}}}, "in_rev-vdW-DF2": {"apart": {"Ru(C2H5)(Cp)*": "Ru to 3 Ru; C to 1 Ru (×5)", "Ru(Cp)*": "Ru to 3 Ru", "C2H5*": "C to 3 Ru; H to 1 Ru (×2)"}, "along_the_path": {"top": {"eV_against_the_top_on_the_structures_mesh": 0.0, "parting_Ru1–C2_Å": 2.67, "bonded": "Ru to 3 Ru; C to 2 Ru; H to 1 Ru (×2)"}, "after": {"eV_against_the_top_on_the_structures_mesh": -0.31, "parting_Ru1–C2_Å": 3.56, "bonded": "Ru to 4 Ru; C to 2 Ru; H to 1 Ru"}}, "at_the_top": {"bonds_to_the_slab_Å": {"Ru1–Ru(s)": [2.52, 2.58, 2.67], "C2–Ru(s)": [2.17, 2.47], "H3–Ru(s)": [1.93], "H6–Ru(s)": [2.0]}, "own_bonds_Å": {"C2–H3": 1.17, "C2–C5": 1.52, "Ru1–C9": 2.25, "Ru1–C11": 2.25, "C9–C11": 1.43, "Ru1–C13": 2.21, "C11–C13": 1.43, "Ru1–C15": 2.21, "C13–C15": 1.44, "Ru1–C17": 2.23, "C9–C17": 1.43, "C15–C17": 1.43}, "bader_charge_e": -0.08, "bader_charges_e": {"Ru1": 0.33, "C2": -0.26, "C5": 0.0, "C9": -0.1, "C11": -0.1, "C13": -0.09, "C15": -0.1, "C17": -0.09}, "work_function_eV": {"clean": 5.3, "with_it": 3.92}, "d_band_centre_of_the_bonded_atoms_when_clean_eV": -1.46, "largest_move_of_a_slab_atom_Å": 0.13, "wavenumbers_cm-1": "61i 43 46 65 89 113 127 138 206 241 267 309 327 338 390 539 550 558 780 793 799 802 829 862 872 887 956 975 984 986 1031 1038 1095 1096 1156 1233 1305 1329 1341 1377 1389 1398 1415 1478 2230 2526 2700 2910 3015 3056 3123 3138 3147 3151", "structure_Å": "Ru1 0.00 0.00 2.06; C2 0.23 2.66 1.95; H3 1.11 3.43 1.90; H4 0.74 1.99 2.69; C5 -0.95 3.35 2.62; H6 -1.55 4.07 1.98; H7 -1.68 2.63 3.00; H8 -0.62 4.01 3.44; C9 0.60 -0.12 4.22; H10 1.25 0.62 4.69; C11 -0.83 -0.05 4.15; H12 -1.45 0.73 4.56; C13 -1.28 -1.19 3.41; H14 -2.31 -1.44 3.18; C15 -0.13 -1.97 3.05; H16 -0.14 -2.93 2.54; C17 1.04 -1.30 3.55; H18 2.07 -1.63 3.42; Ru(s) -1.52 -0.87 0.03; Ru(s) 1.32 -0.88 0.02; Ru(s) -0.12 1.58 0.10; Ru(s) 1.26 3.82 0.02; Ru(s) -1.49 3.86 0.00"}}, "doubts": ["Some of these results are doubtful; see the notes after them."], "notes_on_the_results": {"doubts": ["Ru(C2H5)(Cp)* has a ring that lies on the slab, and holds its Ru by only one carbon, so it's well on the way to splitting."]}, "run_times": ["a search for a fragment's poses with the learned potential PET-MAD (82 atoms): 310 s on 16 vCPUs (AMD EPYC).", "a search for a step's saddles with the learned potential PET-MAD, 2 runs (82 atoms): 659 to 2,458 s each on 16 vCPUs (AMD EPYC, AMD EPYC 9755).", "rev-vdW-DF2 search for a saddle and its ends in our DFT code, with the learned potential PET-MAD choosing the steps, 4 runs (82 atoms): 158 to 1,127 s each on 16 vCPUs (AMD EPYC, Intel Xeon 6975P-C).", "rev-vdW-DF2 relaxation of a slab in our DFT code (64 atoms): 29 s on 16 vCPUs (AMD EPYC).", "rev-vdW-DF2 single point on a slab in our DFT code, with a search for lower electronic states, 3 runs (64 to 82 atoms): 18 to 319 s each on 16 vCPUs (AMD EPYC).", "r²SCAN+rVV10 single point on a slab in our DFT code, with a search for lower electronic states, 2 runs (64 to 82 atoms): 115 to 172 s each on 16 vCPUs (AMD EPYC).", "optB88-vdW single point on a slab in our DFT code, with a search for lower electronic states, 2 runs (64 to 82 atoms): 35 to 50 s each on 16 vCPUs (AMD EPYC).", "RPBE single point on a slab in our DFT code, with a search for lower electronic states, 2 runs (64 to 82 atoms): 31 to 39 s each on 16 vCPUs (AMD EPYC).", "searches for saddles and their ends with a learned potential, and not DFT (82 atoms): 23 s on one shared H100.", "rev-vdW-DF2 force constants of an adsorbate by finite differences in our DFT code, 3 runs (82 atoms): 492 to 590 s each on 16 vCPUs (AMD EPYC)."]}